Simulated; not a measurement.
{"formula": "ScRu6Ga5", "space_group": "Cmmm", "property": "Bader charges", "method": {"name": "r²SCAN, with Bader's analysis of the density", "program": "our DFT code", "known_error": "In our tests on over 100 crystals, our DFT code's and VASP's mean charges of an element differed by 0.01 e in the median, and by about 0.3 e at most, in perchlorates, where our DFT code's match a calculation with all the electrons."}, "notes": ["Sites are numbered by element in the order of the structure's list, and are given only where an element's atoms differ by 0.05 e or more.", "A Bader charge is not an oxidation state: in a salt it's usually smaller, and in an alloy it also counts how the atoms share the space.", "Our own script averages the atoms' charges, and gives any maximum of the density on a bond between two like atoms of a non-metal or metalloid to those atoms.", "Electrons between the atoms, as in an electride, count as an atom's unless the density has a maximum there."], "caution": "The crystal's structure or ground state is in some doubt; see the notes after the results.", "values": {"mean_charges_e": {"Sc": 1.52, "Ru": -0.62, "Ga": 0.44}, "charges_of_unlike_sites_e": {"Ru1": -0.72, "Ru2": -0.57, "Ga1": 0.44, "Ga2": 0.36, "Ga3": 0.52}, "mean_basin_volumes_Å3": {"Sc": 9.1, "Ru": 16.8, "Ga": 11.4}}, "structure": {"cell": {"a": 4.296, "b": 12.847, "c": 6.06}, "sites": [["Sc", "2a", 0, 0, 0], ["Ru", "4l", 0, 0.5, 0.2662], ["Ru", "8n", 0, 0.1739, 0.2528], ["Ga", "2d", 0, 0, 0.5], ["Ga", "4i", 0, 0.3402, 0], ["Ga", "4j", 0, 0.3345, 0.5]], "relaxed_in": "r²SCAN", "starting_structure": "a calculated one from the Alexandria database"}, "ground_state": {"method": "r²SCAN", "program": "our DFT code", "energy_above_hull_meV_per_atom": 8, "magnetic_order": "ferromagnetic", "kind_of_order_is_decided_in_this_method": false}, "notes_on_the_results": {"notes": ["The remaining notes are on the crystal's structure and ground state.", "The crystal lies 8 meV per atom above another structure of this formula, one built by analogy with a form of VRu₆Ga₅, in space group Immm.", "The magnetic order is undecided, since the lowest states are too close to rank with confidence. DFT often gives a metal weak moments that the real one lacks, so this one's may not be real."]}, "run_times": {"this_property": ["Our DFT code, r²SCAN single point with Bader charges (12 atoms, 540 k-points, spin-polarised): 40 s on 16 vCPUs (AMD EPYC)."]}}